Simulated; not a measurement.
{"formula": "Na2SrMnBr8", "space_group": "P2/m", "property": "refractive index and optical absorption", "method": {"name": "r²SCAN+U+rVV10 by independent particles, moved to HSE06's gap, without excitons, local fields, phonons or spin–orbit coupling", "program": "dft", "known_error": "We have no test on magnets, and in our tests on 54 other crystals with direct gaps over 1.2 eV, it missed the refractive index measured below the gap by 3% on average."}, "notes": ["HSE06 can hold up moments and open a false gap in a compound that is really a metal, as many with one d electron or a mixed valence are.", "The onsets share the error of HSE06's gap. In our tests on 44 magnetic insulators of 3d metals, HSE06 missed the measured gap, mostly an edge of absorption, by 0.7 eV on average, and was usually too wide.", "The remaining notes are on the crystal's structure and ground state.", "In our tests on five chlorides and bromides, the gap in r²SCAN with a U was up to 1.5 eV too narrow.", "r²SCAN+U+rVV10 can choose the wrong magnetic order, or give one to a crystal that really has none."], "caution": "Some of these results are doubtful; see the notes after them.", "values": {"refractive_index_at_long_wavelengths": 2.56, "electronic_permittivity": 6.56, "refractive_index_at_589_nm": 1.7, "refractive_index_at_589_nm_by_polarisation": {"along b": 1.4, "at 40° from a": 1.61, "at 22° from c": 2.08}, "birefringence_at_long_wavelengths": 0.509, "birefringence_at_589_nm": 0.679, "abbe_number": null, "onset_of_direct_absorption_at_1_per_μm_eV": 0.81, "onset_above_band_gap_eV": 0.19, "onset_of_direct_absorption_at_10_per_μm_eV": 0.97, "direct_absorption_at_589_nm_per_μm": 20, "efficiency_of_an_ideal_solar_cell_0.5_μm_thick_by_direct_absorption_percent": 17.1}, "structure": {"cell": {"a": 6.164, "b": 8.56, "c": 7.05, "beta": 108.24}, "sites": [["Na", "2i", 0, 0.2505, 0], ["Sr", "1c", 0, 0, 0.5], ["Mn", "1f", 0, 0.5, 0.5], ["Br", "2m", 0.2847, 0, 0.2182], ["Br", "2n", 0.2322, 0.5, 0.2736], ["Br", "4o", 0.2551, 0.293, 0.7122]], "relaxed_in": "r²SCAN+U+rVV10 (U = 1.7 eV on Mn)", "starting_structure": "a calculated one from the Alexandria database"}, "ground_state": {"method": "r²SCAN+U+rVV10", "program": "dft", "energy_above_hull_meV_per_atom": 109, "magnetic_order": "ferromagnetic", "kind_of_order_is_decided_in_this_method": false}, "notes_on_the_results": {"notes": ["Every transition is moved up by 0.52 eV, which makes the least direct gap 0.80 eV, as in HSE06. The band gap in HSE06 is 0.62 eV, and without phonons nothing is absorbed between the two.", "The transition across r²SCAN+U+rVV10's least direct gap, at Γ, is weak: its Kane energy 2|p|²/m is 0.11 eV, as a mean over polarisations. The first transition at that point whose mean Kane energy is 1 eV or more lies 2.93 eV higher.", "Some polarisation reaches 1 per μm at 0.80 eV, and at 0.97 eV all of them do, a spread of 0.17 eV. The first polarisation lies along b and the last at 10° from c, 90° apart.", "Up to 8 eV, the mean ε₂, smoothed by 0.1 eV, has 5 peaks, of which the lowest in energy and the most prominent are 5.9 at 1.1 eV, 5.6 at 1.5 eV, 3.4 at 2.1 eV and 3.4 at 4.0 eV.", "Light of 589 nm lies above the direct gap, so the index there is the real part of a complex one, which we haven't tested and which can change fast with the wavelength. The mean index doesn't rise from 656 nm to 486, where it is 1.89 and 1.32, so it has no Abbe number.", "Sunlight (AM1.5G) offers 61.5 mA/cm² above the band gap of 0.62 eV, of which a film 500 nm thick on a mirror, with no reflection at its front, absorbs 53.7 by direct transitions. With only the radiative loss of a perfect absorber with that gap, a film's efficiency would be 17.1%. That is as uncertain as the absorption near the edge.", "The shift exceeds the gap that it corrects, so the strength of the absorption near the edge is uncertain. Where that absorption is strong, the index is uncertain too, even at long wavelengths. In a magnet one shift for all transitions is crude, and those within an ion's own shell, which colour many such crystals, are missing. Local fields would lower the index and the absorption most for light polarised perpendicular to its layers. In our tests on four layered semiconductors, that index less the one within the layers was 0.2 to 0.6 too high, so a large birefringence may be half the real one, and a small one many times too small or of the wrong sign.", "The remaining notes are on the crystal's structure and ground state.", "The magnetic order is undecided, since the lowest states are too close to rank with confidence.", "The gap depends on the order: in r²SCAN+U+rVV10 and on the same k-points, another state, with opposed spins and no net moment, has a gap that is 0.12 eV wider."]}, "run_times": {"this_property": ["HSE06 single point with band energies, 3 runs (12 atoms, 24 k-points, bands at 5 k-points, spin-polarised): 34 to 40 s each on 16 vCPUs (Intel Xeon), summing to 1.9 min.", "PBEsol+U single point, 6 runs (12 atoms, 8 k-points, spin-polarised): 7 to 20 s each on 4 vCPUs (Intel Xeon), summing to 80 s.", "PBEsol+U search for the lowest filling of the orbitals (12 atoms, 8 k-points, spin-polarised, light settings): 13 s on 4 vCPUs (Intel Xeon).", "r²SCAN+U+rVV10 single point with independent-particle optics (12 atoms, 192 k-points, 124 bands, k·p interpolation between the k-points, spin-polarised): 79 s on 16 vCPUs (Intel Xeon).", "r²SCAN+U+rVV10 single point with independent-particle optics (12 atoms, 192 k-points, 1 k-point for the optics, 26 empty bands, spin-polarised): 72 s on 16 vCPUs (Intel Xeon).", "Together these used 76 vCPU-minutes."]}}